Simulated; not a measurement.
{"material": "amorphous InGaZnO₄", "defect": "Mo in place of In", "method": "These results are calculated by density functional theory, in the hybrid HSE06 unless a key names another functional. The film is modelled by 6 periodic cells, with no surface, which were chosen from 8 for a low energy and a wide gap. First the learned potential PET-MAD-S 1.6 quenched them from the melt at about 60 K/ps, with springs to keep hot anions from pairing. r²SCAN then aged each by keeping whichever of over 100 local disturbances lowered it, and r²SCAN+rVV10 relaxed it to zero stress. Plain r²SCAN then relaxed its atoms once more. Each site is a random In atom of a cell. The film only relaxes about the defect, and isn't melted or annealed with it, so an impurity that was there during growth may be bonded otherwise. Our plane-wave PAW DFT code relaxed each charge at fixed volume and spin, first in r²SCAN (500 eV) from distorted starts and from the neighbouring charges' structures, and then in HSE06 (450 eV) from the best of those, at the k-point (¼, ¼, ¼), with Γ too for the band edges. Spin–orbit coupling and zero-point motion are left out. Charged cells have Kumagai and Oba's correction, and vertical levels that of Gake et al., both in our own code, with the film's dielectric constants from perturbation theory in r²SCAN, at Γ in one to three of its cells.", "known_error": "In our tests, mostly on vacancies, H and main-group guests in oxides and nitrides, a site's thermodynamic level in HSE06 moved by 0.05 eV in VASP at the same structures (root mean square), by 0.2 in a cell four times as large, and by 0.2 with 60% more starts, which moved a mean of six sites by 0.1. Most hardly moved, and a few by 1 eV or more. Those starts moved HSE06's vertical levels by 0.4 eV, and formation energies in both HSE06 and r²SCAN by 0.2, apart from two sites in Si₃N₄. Where we compared them, HSE06's gaps of such cells lay from about 1.5 eV under measured ones (SiO₂ and AlN) to about 1 over (Nb₂O₅), so whether a level near an edge is in a real film's gap isn't settled.", "check_against_measurements": "In HSE06, eleven vertical levels in amorphous oxides were 0.9 eV from measured absorption, photoemission and detrapping energies (root mean square), which misses our bar of 0.6, though an absorption also has the attraction that these leave out. The error in a change was 1.2 eV, against 2.1 for predicting none. HSE06's thermodynamic levels in two silicate glasses failed against redox potentials in melts: under 80% of pairs were in order, and changes were worse than predicting none. A melt compensates each charge and these cells don't, and the errors follow the defect's charge, by about 1 eV for each unit.", "definitions": "A level is the Fermi level at which two relaxed charges are equal in energy, whatever barrier lies between them. A vertical level keeps the atoms of its first charge, and has no attraction between electron and hole. Each method's edges are its own highest filled and lowest empty levels of the same cell with nothing added. They can be tail states, and they and the film's own traps can lie on the miscoordinated atoms that a fast quench leaves. U is the level at which a charge gains an electron less that at which it loses one. It is given only at sites where every carrier is on or beside the defect, and the spin on the Mo changes in both steps with no bond between anions made or broken, so its mean needn't be the difference of the mean levels. A carrier counts as spread if under about half of it lies in a sphere of 15 atoms' volume. So small a cell can't hold a shallow, hydrogen-like state. A state with no unpaired electron is spin-restricted. Each method has its own state of each charge, which is the lowest that it found, except that one with a spread carrier has to be 0.7 eV lower to count, and one with a carrier trapped elsewhere 0.5 eV. Charges that weren't tried can be lower, as the film itself can trap further carriers. A bond is any contact within 0.45 Å of the covalent radii's sum that no third atom bridges at over 80°. Formation energies have the Fermi level at the method's own valence edge, and exchange atoms with bcc Mo and tetragonal In. They leave out what the glass itself gained, where undoing the defect shows a gain. If the Mo held all the change, its formal valence would be the charge plus 3. An atom's spin or share is that in its Voronoi cell.", "charges_tried": ["+3", "+2", "+1", "0", "−1"], "site": "5 of 6", "place_angstrom": [10.65, 8.45, 7.77], "bonds_of_the_In_that_was_there_in_r2scan": "O at 2.06, O at 2.14, O at 2.17, O at 2.18, O at 2.22, O at 2.25 Å", "the_host_cells_atoms_by_number_of_bonds_in_r2scan": {"Ga": {"4": 8, "5": 6, "6": 1}, "In": {"5": 9, "6": 6}, "O": {"3": 26, "4": 33, "5": 1}, "Zn": {"4": 9, "5": 6}}, "structure_before_relaxing_made_from_the_r2scan_host": {"lattice_angstrom": [[10.6, -0.059, 0.395], [-0.066, 11.175, 0.141], [0.393, 0.138, 10.858]], "positions_angstrom": {"Ga1": [1.38, 1.58, 4.5], "Ga2": [7.53, 7.0, 7.79], "Ga3": [9.62, 3.79, 11.62], "Ga4": [6.83, 8.03, 1.94], "Ga5": [9.24, 5.79, 5.77], "Ga6": [1.79, 3.6, 10.09], "Ga7": [7.7, 9.01, 9.91], "Ga8": [8.9, 9.95, 2.84], "Ga9": [10.63, 9.94, 10.48], "Ga10": [6.16, 10.02, 4.34], "Ga11": [10.18, 0.3, 7.82], "Ga12": [4.55, 5.73, 8.02], "Ga13": [0.6, 0.94, 1.08], "Ga14": [3.79, 7.86, 2.95], "Ga15": [2.96, 10.73, 3.1], "In16": [4.74, 8.88, 8.29], "In17": [4.04, 1.18, 6.01], "In18": [5.61, 6.95, 5.17], "In19": [6.97, 5.19, 2.85], "In20": [2.23, 6.42, 6.03], "In21": [8.05, 1.34, 9.71], "In22": [6.56, 4.03, 5.97], "In23": [4.73, 2.64, 8.94], "In24": [10.04, 5.07, 8.82], "In25": [2.7, 0.05, 8.93], "In26": [8.59, 1.82, 3.44], "In27": [0.81, 7.82, 3.64], "In28": [9.82, 7.12, 0.9], "In29": [0.23, 4.5, 3.02], "O30": [0.6, 2.84, 11.37], "O31": [8.21, 6.08, 9.19], "O32": [2.21, 4.14, 2.46], "O33": [0.51, 6.43, 2.05], "O34": [2.48, 11.25, 4.87], "O35": [0.88, 3.6, 8.49], "O36": [1.32, 8.24, 10.39], "O37": [10.33, 5.34, 10.89], "O38": [8.12, 6.76, 2.06], "O39": [5.58, 7.15, 3.04], "O40": [2.74, 2.77, 5.14], "O41": [0.54, 1.57, 6.31], "O42": [2.83, 6.67, 3.99], "O43": [5.39, 4.55, 9.18], "O44": [3.86, 10.44, 7.25], "O45": [8.47, 1.33, 7.61], "O46": [1.84, 1.09, 2.49], "O47": [6.68, 8.7, 5.5], "O48": [3.15, 2.37, 10.46], "O49": [8.86, 3.96, 2.55], "O50": [7.97, 11.05, 4.67], "O51": [1.2, -0.35, -0.07], "O52": [6.78, 8.56, 8.34], "O53": [3.13, 1.77, 7.86], "O54": [9.65, 8.81, 4.06], "O55": [5.58, 0.54, 4.77], "O56": [8.51, 3.34, 10.25], "O57": [6.19, 5.92, 7.02], "O58": [2.16, 9.14, 2.52], "O59": [5.65, 2.38, 6.96], "O60": [4.06, 10.01, 10.06], "O61": [4.07, 7.58, 6.56], "O62": [4.29, 9.35, 4.07], "O63": [10.51, 2.56, 4.36], "O64": [3.48, 7.29, 1.2], "O65": [7.12, 10.67, 10.28], "O66": [7.86, 2.65, 5.19], "O67": [10.95, 5.73, 5.14], "O68": [5.98, 4.92, 0.96], "O69": [9.68, 0.44, 2.34], "O70": [9.35, 9.18, 1.2], "O71": [4.34, 11.2, 1.99], "O72": [1.4, 8.38, 5.66], "O73": [4.21, 7.08, 9.25], "O74": [0.95, 6.62, 7.83], "O75": [9.0, 7.33, 6.73], "O76": [7.11, 1.85, 1.99], "O77": [5.32, 4.84, 4.45], "O78": [6.61, 8.07, 11.09], "O79": [1.01, 10.21, 8.31], "O80": [9.51, 10.02, 7.08], "O81": [9.87, 11.61, 9.85], "O82": [7.02, 9.69, 2.68], "O83": [9.47, 8.56, 9.65], "O84": [2.6, 5.19, 10.42], "O85": [4.55, 2.83, 2.53], "O86": [6.02, 1.85, 10.33], "O87": [9.13, 4.42, 7.02], "O88": [7.72, 5.6, 4.8], "O89": [3.25, 4.88, 7.04], "Zn90": [2.38, 8.95, 0.52], "Zn91": [7.26, 0.97, 6.08], "Zn92": [7.14, 4.77, 10.0], "Zn93": [3.66, 4.05, 3.83], "Zn94": [3.07, 9.4, 5.75], "Zn95": [8.57, 9.28, 5.63], "Zn96": [1.99, 3.18, 6.99], "Zn97": [5.28, 6.62, 10.97], "Zn98": [5.12, -0.26, 0.12], "Zn99": [5.55, 1.21, 2.92], "Zn100": [2.28, 5.76, 1.36], "Zn101": [5.82, 2.95, 1.01], "Zn102": [2.97, 2.49, 1.53], "Zn103": [9.54, 2.65, 6.36], "Zn104": [2.14, 6.77, 9.43], "Mo105": [10.65, 8.45, 7.77]}}, "gap_in_hse06_ev": 2.5, "gap_in_r2scan_ev": 1.34, "levels": [{"charges": "+3/+2", "above_valence_edge_in_hse06_ev": 1.14, "below_conduction_edge_in_hse06_ev": 1.37, "above_valence_edge_in_r2scan_ev": 0.58}, {"charges": "+2/+1", "above_valence_edge_in_hse06_ev": 1.88, "below_conduction_edge_in_hse06_ev": 0.63, "above_valence_edge_in_r2scan_ev": 1.2}, {"charges": "+1/0", "above_valence_edge_in_hse06_ev": 2.92, "below_conduction_edge_in_hse06_ev": -0.42, "notes_on_hse06": ["Here it lies above the conduction edge, so charge 0 is at best metastable."]}, {"charges": "0/−1", "above_valence_edge_in_hse06_ev": null, "below_conduction_edge_in_hse06_ev": null, "notes_on_hse06": ["Here there is no value, as a carrier is spread over the cell at charge −1."]}], "vertical_levels": [{"from_charge": "+3", "to_charge": "+2", "above_valence_edge_in_hse06_ev": 2.25, "below_conduction_edge_in_hse06_ev": 0.25}, {"from_charge": "+2", "to_charge": "+3", "above_valence_edge_in_hse06_ev": 0.06, "below_conduction_edge_in_hse06_ev": 2.44}, {"from_charge": "+2", "to_charge": "+1", "above_valence_edge_in_hse06_ev": 2.94, "below_conduction_edge_in_hse06_ev": -0.44, "notes_on_hse06": ["Here it lies within the conduction band."]}, {"from_charge": "+1", "to_charge": "+2", "above_valence_edge_in_hse06_ev": 0.74, "below_conduction_edge_in_hse06_ev": 1.76}, {"from_charge": "0", "to_charge": "+1", "above_valence_edge_in_hse06_ev": 1.94, "below_conduction_edge_in_hse06_ev": 0.57}], "u_by_charge_in_hse06_ev": {"+2": 0.74, "+1": 1.04}, "states_in_hse06": [{"charge": "+3", "unpaired_electrons": 0, "lowest_of_the_charges_tried_at_fermi_levels": "below 1.14 eV", "formation_energy_in_r2scan_ev": -3.34, "correction_included_in_hse06_ev": 1.38, "bonds_of_the_added_Mo": "O at 1.75, O at 1.85, O at 1.91, O at 1.92, O at 1.96, O at 2.25 Å", "unpaired_electrons_tried_in_either_method": [0, 2], "starts": {"HSE06": 1, "r²SCAN": 14}, "largest_force_ev_per_angstrom": 0.053, "relaxed_positions_of_atoms_that_moved_over_0.15_angstrom": {"Ga8": [8.87, 9.89, 2.67], "Ga11": [10.0, 0.42, 7.65], "In28": [9.78, 6.99, 1.04], "O36": [1.2, 8.26, 10.49], "O42": [2.72, 6.84, 4.01], "O61": [3.99, 7.69, 6.48], "O65": [7.24, 10.67, 10.4], "O70": [9.09, 9.06, 0.98], "O72": [1.19, 8.39, 5.81], "O74": [0.78, 6.82, 7.83], "O79": [1.27, 9.66, 8.22], "O80": [9.83, 9.92, 6.94], "O81": [9.98, 11.38, 9.62], "O83": [9.51, 8.62, 9.26], "Zn103": [9.55, 2.75, 6.23]}}, {"charge": "+2", "unpaired_electrons": 1, "carriers": "on or beside the defect", "lowest_of_the_charges_tried_at_fermi_levels": "above 1.14 eV and below 1.88 eV", "formation_energy_in_r2scan_ev": -2.77, "correction_included_in_hse06_ev": 0.65, "bonds_of_the_added_Mo": "O at 1.86, O at 1.88, O at 1.94, O at 1.97, O at 2.06, O at 2.17 Å", "atoms_with_most_spin": [{"atom": "Mo105", "spin": 0.8}], "unpaired_electrons_tried_in_either_method": [1], "starts": {"HSE06": 1, "r²SCAN": 8}, "largest_force_ev_per_angstrom": 0.032, "relaxed_positions_of_atoms_that_moved_over_0.15_angstrom": {"Ga8": [8.9, 9.9, 2.67], "Ga11": [10.01, 0.38, 7.67], "In28": [9.81, 7.02, 1.05], "O36": [1.23, 8.22, 10.51], "O70": [9.15, 9.08, 1.01], "O74": [0.78, 6.81, 7.83], "O79": [1.17, 9.75, 8.3], "O80": [9.79, 9.91, 6.94], "O81": [9.94, 11.45, 9.65], "O83": [9.48, 8.65, 9.35]}}, {"charge": "+1", "unpaired_electrons": 2, "carriers": "on or beside the defect", "lowest_of_the_charges_tried_at_fermi_levels": "above 1.88 eV", "formation_energy_in_r2scan_ev": -1.56, "correction_included_in_hse06_ev": 0.19, "bonds_of_the_added_Mo": "O at 1.88, O at 1.99, O at 2.06, O at 2.07, O at 2.12, O at 2.13 Å", "atoms_with_most_spin": [{"atom": "Mo105", "spin": 1.62}], "unpaired_electrons_tried_in_either_method": [0, 2], "starts": {"HSE06": 1, "r²SCAN": 9}, "largest_force_ev_per_angstrom": 0.039, "relaxed_positions_of_atoms_that_moved_over_0.15_angstrom": {"Ga8": [8.9, 9.9, 2.66], "O70": [9.18, 9.1, 1.0], "O80": [9.73, 10.0, 6.91], "O83": [9.46, 8.65, 9.35]}}, {"charge": "0", "unpaired_electrons": 3, "carriers": "on or beside the defect", "bonds_of_the_added_Mo": "O at 1.99, O at 2.11, O at 2.13, O at 2.13, O at 2.16, O at 2.18 Å", "atoms_with_most_spin": [{"atom": "Mo105", "spin": 2.41}], "other_minima": [{"uncorrected_energy_over_this_in_hse06_ev": 0.06, "unpaired_electrons": 3, "carriers": "some away from the defect"}, {"uncorrected_energy_over_this_in_hse06_ev": 0.06, "unpaired_electrons": 1, "carriers": "some spread over the cell"}], "unpaired_electrons_tried_in_either_method": [1, 3], "starts": {"HSE06": 4, "r²SCAN": 11}, "largest_force_ev_per_angstrom": 0.033, "relaxed_positions_of_atoms_that_moved_over_0.15_angstrom": {"O83": [9.44, 8.62, 9.5]}}, {"charge": "−1", "unpaired_electrons": 2, "carriers": "some spread over the cell", "bonds_of_the_added_Mo": "O at 1.99, O at 2.11, O at 2.12, O at 2.13, O at 2.16, O at 2.18 Å", "atoms_with_most_spin": [{"atom": "Mo105", "spin": 2.41}], "other_minima": [{"uncorrected_energy_over_this_in_hse06_ev": 0.0, "unpaired_electrons": 4}, {"uncorrected_energy_over_this_in_hse06_ev": 0.07, "unpaired_electrons": 2}], "unpaired_electrons_tried_in_either_method": [0, 2, 4], "starts": {"HSE06": 4, "r²SCAN": 14}, "largest_force_ev_per_angstrom": 0.023, "relaxed_positions_of_atoms_that_moved_over_0.15_angstrom": {"O83": [9.45, 8.62, 9.5]}}]}